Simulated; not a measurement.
{"formula": "RhV2Te6", "space_group": "C2/m", "property": "plasma frequency and Fermi velocity", "method": {"name": "r²SCAN+rVV10", "program": "The DFT code and BoltzTraP2 26.3.1", "known_error": "In our tests on 28 metals, its plasma frequencies missed the measured ones by 13% in the median and were mostly too high, most of all in the magnets Fe and FeSn, at 1.7 and 2.6 times the measured."}, "notes": ["BoltzTraP2 interpolated the bands from 888 irreducible k-points. The sums over the Fermi surface are at 300 K, without spin–orbit coupling. The plasma frequency is Drude's, unscreened. All electrons are taken to have one mean free path λ, which isn't calculated. Correlations that make electrons heavier are left out.", "These are the figures of the magnetic order that is given, and can change much with that order.", "The remaining notes are on the crystal's structure and ground state.", "r²SCAN+rVV10 can give a metal moments that are too large, or that the real one lacks, and can choose the wrong order."], "values": {"plasma_frequency_eV": 1.88, "rms_fermi_velocity_1e5_m_per_s": 3.96, "resistivity_times_mean_free_path_1e-16_ohm_m2": 60.0, "lowest_plasma_frequency_eV": 0.89, "highest_plasma_frequency_eV": 2.66, "resistivity_times_mean_free_path_along_best_axis_1e-16_ohm_m2": 33.0, "resistivity_times_mean_free_path_along_worst_axis_1e-16_ohm_m2": 198}, "structure": {"cell": {"a": 14.173, "b": 3.801, "c": 9.061, "beta": 109.62}, "sites": [["Rh", "2a", 0, 0, 0], ["V", "4i", 0.3598, 0, 0.7072], ["Te", "4i", 0.01, 0, 0.3059], ["Te", "4i", 0.2868, 0, 0.3757], ["Te", "4i", 0.363, 0, 0.9917]], "relaxed_in": "r²SCAN+rVV10", "starting_structure": "a calculated one from the Open Quantum Materials Database"}, "ground_state": {"method": "r²SCAN+rVV10", "program": "dft", "energy_above_hull_meV_per_atom": 107, "magnetic_order": "antiferromagnetic"}, "notes_on_the_results": {"notes": ["The plasma frequency is 2.66 eV along b, 1.67 along c and 0.89 normal to the bc plane, with a root mean square of 1.88. On their own k-mesh, these sums have 0.22 states per eV and atom at the Fermi level.", "The resistivity times λ is 33.0 × 10⁻¹⁶ Ω m² along b, 68.0 at 2° from c and 198 at 2° from the normal to the bc plane, with a harmonic mean of 60.0."]}, "run_times": {"this_property": ["r²SCAN+rVV10 single point with band energies, 8 runs (18 atoms, 216 k-points, spin-polarised): from 68 s (bands at 55 k-points) to 2.5 min (bands at 320 k-points) on 16 vCPUs (AMD EPYC), summing to 16 min.", "BoltzTraP2, band interpolation and Boltzmann transport, 4 runs (18 atoms): from 3 s (18 bands, 130 irreducible k-points) to 8 s (18 bands, 888 irreducible k-points) on 4 vCPUs (AMD EPYC), summing to 19 s.", "Together these used 4.3 vCPU-hours."]}}